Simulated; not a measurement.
{"formula": "Ba3MnSb2O9", "space_group": "P-3m1", "property": "lattice thermal conductivity", "of": {"temperature_K": 600}, "method": {"name": "the phonons' Boltzmann equation with three-phonon, four-phonon and isotope scattering but none by electrons or spins, and wave-like tunnelling between branches, on forces from r²SCAN+U", "program": "The DFT code, phono3py 4.13 and FourPhonon 1.3, with our own scripts for the force constants", "known_error": "In our test of r²SCAN near 300 K on 7 crystals with such strongly damped phonons, it was typically a factor of 1.4 from the measured value, and mostly too low. None of those was a metal or a magnet, or held hydrogen."}, "notes": ["The crystal is taken as perfectly ordered, and any mixing of its elements on one kind of site, as in a solid solution, would usually lower the conductivity, and greatly if their masses differ widely.", "The conductivity is a mean over directions, for the perfect lattice as it is at 0 K, whether or not that survives to this temperature.", "The force constants were fitted to the forces in 44 randomly displaced supercells, without the long-range forces of Born charges, which need a gap.", "The strongest bonds set the cubic forces' share, which says little of a loosely held atom.", "The carriers' medians are weighted by the heat that each mode carries, and that of the free path needn't be the product of the other two. These medians follow whichever modes still carry the heat, so more scattering can raise them.", "Branches are counted from the lowest at each wavevector.", "The phonons' mesh has 567 wavevectors, and a listed mode's share of the heat is that of all its equivalent wavevectors together. The modes nearest Γ also stand for the longer waves that the mesh misses, so their shares, and those of the lowest frequencies, depend on the mesh.", "Tunnelling between branches is in the conductivity, and is left out of the shares of the heat and of the medians.", "An element's sites are numbered in the order in which the structure lists them.", "The heat capacity and the diffusivity too are the vibrations' alone.", "The supercells' electrons are smeared by 0.2 eV, which weakens any anomaly that comes from the Fermi surface.", "Wavevectors q are in the reciprocal axes of the conventional cell.", "The values leave out spin–orbit coupling.", "The remaining notes are on the crystal's structure and ground state.", "A non-collinear magnetic order, of which none was calculated, may be lower.", "In our tests on oxides of divalent Mn or Ni, the gap in r²SCAN with a U was mostly too narrow, by up to 1.8 eV.", "r²SCAN+U can choose the wrong magnetic order, or give one to a crystal that really has none."], "caution": "Some of these results are doubtful; see the notes after them.", "values": {"conductivity_W_per_m_K": 2.4, "conductivity_by_axis_W_per_m_K": {"a": 2.5, "b": 2.5, "c": 2.1}, "isotopically_pure_conductivity_W_per_m_K": 2.4, "conductivity_in_100_nm_grains_W_per_m_K": 2.0, "conductivity_by_axis_within_one_100_nm_grain_W_per_m_K": {"a": 2.1, "b": 2.1, "c": 1.8}, "frequency_below_which_heat_is_carried_in_100_nm_grains_cm-1": {"50%": 73, "90%": 321}, "percent_of_heat_by_the_lowest_three_branches_in_100_nm_grains": 63, "lattice_thermal_diffusivity_mm2_per_s": 0.84, "isochoric_heat_capacity_MJ_per_m3_K": 2.81, "heat_carriers": {"median_free_path_nm": 14, "median_speed_km_per_s": 3.0, "median_lifetime_ps": 3.8, "percent_of_heat_capacity_that_carries_half_the_heat": 0.63}, "frequency_below_which_heat_is_carried_cm-1": {"50%": 63, "90%": 286}, "percent_of_heat_by_frequency_cm-1": {"0 to 50": 37, "50 to 100": 36, "100 to 150": 7, "150 to 200": 8, "200 to 250": 2, "250 to 300": 2, "300 to 350": 3, "350 to 400": 3, "over 400": 4}, "percent_of_heat_by_branch": {"1": 19, "2": 23, "3": 29, "4": 1, "5": 2, "6": 1, "7 to 45": 26}, "modes_that_carry_the_most_heat": [{"branch": 3, "at": "q = (1/9, 0, 0)", "equivalent_wavevectors": 6, "frequency_cm-1": 44, "speed_km_per_s": 5.8, "lifetime_ps": 14, "percent_of_heat": 9.5}, {"branch": 3, "at": "q = (1/9, 0, 1/7)", "equivalent_wavevectors": 6, "frequency_cm-1": 58, "speed_km_per_s": 5.5, "lifetime_ps": 7.6, "percent_of_heat": 4.0}, {"branch": 2, "at": "q = (1/9, 0, 0)", "equivalent_wavevectors": 6, "frequency_cm-1": 25, "speed_km_per_s": 3.4, "lifetime_ps": 14, "percent_of_heat": 3.5}, {"branch": 3, "at": "q = (0, 0, 1/7)", "equivalent_wavevectors": 2, "frequency_cm-1": 41, "speed_km_per_s": 6.0, "lifetime_ps": 14, "percent_of_heat": 3.4}, {"branch": 3, "at": "q = (0, 1/9, 1/7)", "equivalent_wavevectors": 6, "frequency_cm-1": 55, "speed_km_per_s": 5.2, "lifetime_ps": 6.1, "percent_of_heat": 3.0}, {"branch": 1, "at": "q = (1/9, 0, 0)", "equivalent_wavevectors": 6, "frequency_cm-1": 23, "speed_km_per_s": 3.2, "lifetime_ps": 12, "percent_of_heat": 2.5}, {"branch": 1, "at": "q = (0, 1/9, 1/7)", "equivalent_wavevectors": 6, "frequency_cm-1": 35, "speed_km_per_s": 3.4, "lifetime_ps": 12, "percent_of_heat": 2.5}, {"branch": 2, "at": "q = (0, 1/9, 1/7)", "equivalent_wavevectors": 6, "frequency_cm-1": 35, "speed_km_per_s": 3.4, "lifetime_ps": 12, "percent_of_heat": 2.4}], "heat_capacity_weighted_anharmonic_linewidth_percent_of_frequency": 5.4, "cubic_forces_at_classical_thermal_displacements_percent_of_harmonic": 23, "four_phonon_percent_of_heat_carrying_phonons_scattering": 13, "tunnelling_percent_of_conductivity": 22}, "structure": {"cell": {"a": 5.817, "c": 7.161}, "sites": [["Ba", "1a", 0, 0, 0], ["Ba", "2d", "1/3", "2/3", 0.3432], ["Mn", "1b", 0, 0, 0.5], ["Sb", "2d", "1/3", "2/3", 0.8299], ["O", "3e", 0.5, 0, 0], ["O", "6i", 0.172, 0.828, 0.6796]], "relaxed_in": "r²SCAN+U (U = 1.7 eV on Mn)", "starting_structure": "a calculated one from the Alexandria database"}, "ground_state": {"method": "r²SCAN+U", "program": "dft", "energy_above_hull_meV_per_atom": 0, "magnetic_order": "antiferromagnetic"}, "notes_on_the_results": {"notes": ["The forces are those of the antiferromagnetic state that was calculated, at 0 K. Its spins or orbitals then have less symmetry than the crystal, so the fit averages the force constants over their domains, and misses the harmonic forces by 1.9%. Heat that the spins carry is left out, and so is their scattering of phonons. That scattering would lower the lattice's part, above all where the spins are disordered.", "In r²SCAN+U the crystal has no gap, or one of under 0.1 eV. Heat that electrons carry, which is most of a good metal's, is left out, and so is their scattering of phonons. In our test, InAs, InSb and black phosphorus, whose calculated gaps are under 0.1 eV, came within 13% of their measured conductivities. Cu, TiC and θ-TaN came within 15% of the lattice's part in published calculations that have that scattering, but W was 4 times as high. Al was about 2 to 3.5 times as high as published even without it. TiN, HfN, TaC and NbC, which were checked for their high values, were 4 to 9 times as high as published lattice parts.", "The conductivity would be 13% higher without four-phonon scattering, and unchanged in the relaxation-time approximation.", "Our own correction for the longest sound waves, which phono3py's mesh samples poorly, gives 12% of the conductivity.", "The grains' walls are taken to scatter every phonon. The conductivity in grains includes 0.52 W/(m K) of tunnelling, which was calculated again with the walls' scattering added to the modes' widths. The values by axis within one grain include tunnelling.", "Tunnelling isn't calculated again for the mean values without four-phonon scattering and with one isotope of each element, but is held at 0.52 W/(m K).", "By the fitted force constants, the lowest optical mode at Γ is 102 cm⁻¹, moving the atoms mostly along c, with 91% of its kinetic energy on Ba (68% on Ba1 and 23% on Ba2); and the lowest mode of the waves that double the cell, at A, is 62 cm⁻¹, moving the atoms mostly perpendicular to c, with 53% of its kinetic energy on Ba (35% on Ba1 and 18% on Ba2), 31% on Sb and 16% on O. A mode can be low because its atoms are heavy, so these shares needn't show which atom is held most loosely.", "At 600 K its phonons are strongly damped. Heat then also shifts their frequencies, which is left out, and can change the value by a third or more.", "A separate calculation of its harmonic spectrum, by frozen waves, found no imaginary mode at its own wavevectors."]}, "run_times": {"this_property": ["Drawing of randomly displaced supercells: 3 s on 4 vCPUs (AMD EPYC).", "r²SCAN+U single point, 48 runs (spin-polarised): from 64 s (90 atoms, 18 k-points) to 14 min (150 atoms, 32 k-points) on 16 vCPUs, summing to 4.0 h.", "phono3py and FourPhonon, phonon Boltzmann transport with three-phonon scattering and randomly sampled four-phonon processes, after a fit of force constants to given forces (15 atoms, 567 three-phonon q-points): 3.8 min on 16 vCPUs (AMD EPYC).", "Together these used 65 vCPU-hours."]}}